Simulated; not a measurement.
{"formula": "Tl6SeI2Br2", "space_group": "C2/m", "property": "relaxed structure and formation energy", "method": {"name": "r²SCAN+rVV10", "program": "our DFT code"}, "notes": ["The values with spin–orbit coupling rest on a further run, with no atom moved. All the others leave it out. In our tests on six compounds, our DFT code and VASP differed by 0.01 eV per atom on average in the coupling's effect on the formation energy.", "The hull is built from a list of measured and predicted phases of these elements, in the same method. Most of those were relaxed by a learned potential and then loosely by DFT, which in a few left the potential's cell as it was.", "Without spin–orbit coupling, which lowers free atoms of Tl, Pb, Bi and Po, the cohesive energy is too high.", "A label such as Tl1 counts that element's sites, in the structure's order.", "Our list of phases has no other structure of this formula, so none was compared.", "Without spin–orbit coupling, the gap in r²SCAN+rVV10 of a halide of Tl or Pb is typically about 10% too narrow.", "With spin–orbit coupling a gap in r²SCAN+rVV10 is usually too narrow, so it needn't be nearer the real one than the gap without."], "caution": "Some of these results are doubtful; see the notes after them.", "values": {"formation_energy_eV_per_atom": -0.683, "energy_above_hull_meV_per_atom": 53, "cohesive_energy_eV_per_atom": 2.75, "band_gap_eV": 1.59, "gap_is_direct": false, "least_direct_gap_eV": 1.79, "density_g_per_cm3": 7.37, "volume_Å3_per_atom": 35.19, "magnetic_order": "none", "formation_energy_with_spin_orbit_eV_per_atom": -0.607, "band_gap_with_spin_orbit_eV": 1.41, "least_direct_gap_with_spin_orbit_eV": 1.64, "dimensions_of_bonding": 3, "is_polar": false, "nearest_neighbours_Å": {"Tl–Se": 2.97, "Tl–Br": 3.16, "Tl–I": 3.32}, "neighbours": {"Tl1": "1 Se at 2.97 Å, 2 I at 3.32 Å, 1 Tl at 3.41 Å and 2 Br at 3.51 Å", "Tl2": "1 Se at 3.10 Å, 2 Br at 3.16 and 3.19 Å, 2 I at 3.52 and 3.55 Å and 2 Tl at 3.77 and 3.84 Å", "Se": "6 Tl (2 at 2.97 and 4 at 3.10 Å)", "I": "6 Tl (2 at 3.32, 2 at 3.52 and 2 at 3.55 Å)", "Br": "6 Tl (2 at 3.16, 2 at 3.19 and 2 at 3.51 Å)"}, "lowest_mixture_of_other_formulas": [{"formula": "Tl6SeBr4", "space_group": "P4/mnc", "share_of_atoms": 0.5, "formation_energy_eV_per_atom": -0.816, "structure_is_by_analogy": true}, {"formula": "Tl6SeI4", "space_group": "P4/mnc", "share_of_atoms": 0.5, "formation_energy_eV_per_atom": -0.655, "structure_is_from": "the Materials Project"}], "energy_above_that_mixture_meV_per_atom": 53}, "structure": {"cell": {"a": 7.066, "b": 14.469, "c": 8.354, "beta": 114.99}, "sites": [["Tl", "4i", 0.2742, 0, 0.8108], ["Tl", "8j", 0.3069, 0.1408, 0.2605], ["Se", "2a", 0, 0, 0], ["I", "4h", 0, 0.1514, 0.5], ["Br", "4g", 0, 0.288, 0]], "relaxed_in": "r²SCAN+rVV10", "before_relaxation": {"source": "a calculated one from the Alexandria database", "space_group": "C2/m", "cell": {"a": 8.215, "b": 14.478, "c": 8.556, "beta": 110.08}, "sites": [["Tl", "4i", 0.2366, 0, 0.7933], ["Tl", "8j", 0.2336, 0.1567, 0.2281], ["Se", "2a", 0, 0, 0], ["I", "4h", 0, 0.159, 0.5], ["Br", "4g", 0, 0.3143, 0]]}}, "notes_on_the_results": {"notes": ["DFT reaches this structure both by itself and after a learned potential has taken the relaxation's first steps. No distortion of lower symmetry was looked for, except any that an order of spins or orbitals brings, so the crystal may be unstable against one.", "The crystal's relaxation moved far from the starting structure.", "Through its 1 Se, 2 I and 2 Br, each Tl shares edges with 8 Tl, and corners with 9 Tl (Tl–Br/I/Se–Tl 64 to 180°).", "The formation energy is relative to hcp Tl, trigonal Se, solid I₂ and solid Br₂.", "No moments survive from a start with parallel spins.", "The band gap is indirect, from the zone-boundary point k = (0, 1, 0) to the zone-boundary point k = (0.5, 0.5, −0.5). The least direct gap lies at a point near k = (0, 0.4, 0). Here k is in the reciprocal axes of the conventional cell."], "on_the_method": {"known_error": "On compounds with a large volume per atom in our tests, it missed measured formation enthalpies by 0.06 eV per atom and volumes by 1.7% on average. Its competing phases and elements may have used any of our builds. Put on one zero, their energies agreed within 0.13 meV per atom in nine of ten, but about one magnetic run in fifty ended in another state."}}, "run_times": {"relaxation_and_ground_state": ["The learned potential PET-MAD, first guess at the structure, which DFT may not use (11 atoms): 27 s on 4 vCPUs (Intel Xeon).", "Our DFT code, r²SCAN+rVV10 single point (11 atoms, 40 k-points, spin-polarised): 12 s on 16 vCPUs (Intel Xeon).", "Our DFT code, r²SCAN+rVV10 single point, 2 runs (11 atoms): 13 s (20 k-points) and 31 s (3×3×3 k-mesh, spin-polarised) on 4 vCPUs (Intel Xeon).", "Our DFT code, r²SCAN+rVV10 relaxation, 5 runs (11 atoms): from 7 s (18 k-points, 8 steps) to 18 s (40 k-points, 9 steps) on 16 vCPUs, summing to 58 s.", "Our DFT code, r²SCAN+rVV10 single point with band energies, 2 runs (11 atoms, 40 k-points): 11 s (bands at 45 k-points) and 14 s (bands at 77 k-points) on 16 vCPUs (Intel Xeon).", "Our DFT code, r²SCAN+rVV10 single point with band energies (11 atoms, 40 k-points, bands at 10 k-points): 17 s on 4 vCPUs (Intel Xeon).", "Our DFT code, r²SCAN+rVV10+SOC single point with band energies, 2 runs (11 atoms, 20 k-points): 7 s (bands at 12 k-points) and 19 s (with a search for the band edges over many further k-points) on 16 vCPUs.", "Together these used 38 vCPU-minutes."]}}